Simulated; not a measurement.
{"formula": "Bi2ZnO4", "space_group": "C2/m", "property": "spin–orbit splittings at the band edges", "method": {"name": "r²SCAN with spin–orbit coupling", "program": "dft", "known_error": "In our tests on 11 semiconductors with no atom heavier than tellurium, r²SCAN's split-off energies were typically 5% under the measured ones (in Carrier and Wei, arXiv:cond-mat/0403409), while its gaps are usually too narrow, and its spin splittings have had only one test against measurement (Sakano et al., arXiv:1205.3005)."}, "notes": ["The bands, and so the gap, were made self-consistent with spin–orbit coupling, with no atom moved.", "The crystal has an inversion, which with time reversal keeps every level twofold, so no band's spins are split.", "Coordinates of k are in the reciprocal axes of the conventional cell.", "The remaining notes are on the crystal's structure and ground state.", "The gap of an oxide of Zn, Cd, In or tetravalent Sn in r²SCAN is often half the real one."], "caution": "The crystal's structure or ground state is in some doubt; see the notes after the results.", "structure": {"cell": {"a": 10.321, "b": 3.416, "c": 6.657, "beta": 116.09}, "sites": [["Bi", "4i", 0.2024, 0, 0.7278], ["Zn", "2a", 0, 0, 0], ["O", "4i", 0.1691, 0, 0.2997], ["O", "4i", 0.376, 0, 0.0575]], "relaxed_in": "r²SCAN", "starting_structure": "a calculated one from the Alexandria database"}, "values": {"r²SCAN_gap_without_the_coupling_eV": 2.23, "r²SCAN_gap_with_the_coupling_eV": 2.14, "valence_top_at": "zone-boundary point k = (1, 0, −0.5)", "conduction_bottom_at": "zone-boundary point k = (1, 0, 0)", "valence_spin_splitting_meV": 0, "valence_spin_splitting_coefficient_α_eV_Å": 0, "conduction_spin_splitting_meV": 0, "conduction_spin_splitting_coefficient_α_eV_Å": 0}, "ground_state": {"method": "r²SCAN", "program": "dft", "energy_above_hull_meV_per_atom": 61, "magnetic_order": "none"}, "notes_on_the_results": {"notes": ["Without the coupling, neither edge is a threefold level that lies clear of the other bands, so no split-off energy is given.", "The remaining notes are on the crystal's structure and ground state.", "The crystal's relaxation moved far from the starting structure.", "The crystal's relaxation began in space group C2/c with 14 atoms in the primitive cell, and ended within 0.03 Å of the higher symmetry of space group C2/m.", "Another structure of this formula, one built by analogy with a form of ZnSb₂O₄, in space group P4_2/mbc, lies 12 meV per atom below the crystal."]}, "run_times": {"this_property": ["r²SCAN+SOC single point with band energies (7 atoms, 108 k-points, with a search for the band edges over many further k-points): 5 s on 16 vCPUs (AMD EPYC)."]}}